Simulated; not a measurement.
{"formula": "MoPdPt14", "space_group": "P4/mmm", "property": "electric field gradients and quadrupole couplings", "method": {"name": "r²SCAN", "program": "our DFT code", "known_error": "These runs use's own PAW data, which differ from the ground state's."}, "notes": ["The gradients are for atoms at rest. Vzz is the tensor's principal value of largest size. A coupling is the size of eQVzz/h, for the isotope's tabulated quadrupole moment Q (Stone, IAEA, INDC(NDS)-0833, 2021). A site's number counts its element's sites in the structure's order.", "Spin–orbit coupling is left out, which can move the gradients at and beside Pt. In our tests it moved some heavy elements' by next to nothing, and Bi's in Bi₂Se₃ by over half."], "caution": "Some of these results are doubtful; see the notes after them.", "values": {"sites": {"Mo": {"Vzz_1e21_V_per_m2": null}, "Pd": {"Vzz_1e21_V_per_m2": 1.61, "asymmetry": 0.0, "isotope": "105Pd", "quadrupole_coupling_size_MHz": 25.6, "highest_NQR_line_MHz": 7.69}, "Pt1": {"Vzz_1e21_V_per_m2": 3.09, "asymmetry": 0.0, "Vzz_axis": "along c"}, "Pt2": {"Vzz_1e21_V_per_m2": -3.21, "asymmetry": 0.0, "Vzz_axis": "along c"}, "Pt3": {"Vzz_1e21_V_per_m2": 1.8, "asymmetry": 0.3, "Vzz_axis": "along c"}, "Pt4": {"Vzz_1e21_V_per_m2": 9.07, "asymmetry": 0.42, "Vzz_axis": "at right angles to c (towards a neighbouring Mo)"}, "Pt5": {"Vzz_1e21_V_per_m2": 3.72, "asymmetry": 0.54, "Vzz_axis": "along its bonds to Mo and Pt"}}}, "structure": {"cell": {"a": 5.566, "c": 7.867}, "sites": [["Mo", "1a", 0, 0, 0], ["Pd", "1c", 0.5, 0.5, 0], ["Pt", "1b", 0, 0, 0.5], ["Pt", "1d", 0.5, 0.5, 0.5], ["Pt", "2e", 0, 0.5, 0.5], ["Pt", "2f", 0, 0.5, 0], ["Pt", "8r", 0.2471, 0.2471, 0.2446]], "relaxed_in": "r²SCAN", "starting_structure": "a calculated one from the Alexandria database"}, "ground_state": {"method": "r²SCAN", "program": "our DFT code", "energy_above_hull_meV_per_atom": 21, "magnetic_order": "none"}, "notes_on_the_results": {"notes": ["In 10²¹ V/m², Vzz comes out as −0.22 (asymmetry 0.00) at Mo. That isn't given as a value, since it changes much with the k-points.", "At Pt3, a coarser mesh of k-points changes the gradient by 5%.", "By Löwdin's projections in our DFT code, Pt2's d orbitals hold 9.04 electrons, and dxy + dx²−y² − (dxz + dyz)/2 − dz² is −0.09, with z along the axis of Vzz; Pt4's d orbitals hold 8.91 electrons, and dxy + dx²−y² − (dxz + dyz)/2 − dz² is +0.11, with z along the axis of Vzz; Pt5's d orbitals hold 8.93 electrons, and dxy + dx²−y² − (dxz + dyz)/2 − dz² is +0.05, with z along the axis of Vzz. These counts move charge from anions to cations, so they compare only between sites with like neighbours, and to about 0.03 electron. A positive imbalance makes Vzz more positive, but uneven p orbitals, which aren't counted, often outweigh it.", "The gradient at Pd, Pt1, Pt2, Pt3, Pt4 and Pt5 is what is left of large parts that cancel. In our repeats of gradients over 0.3 × 10²¹ V/m² that passed our other checks, our DFT code's and VASP's sizes differed by over a quarter at 3 of 36 sites of Pd.", "At Pd, a coarser mesh of k-points may change the gradient by up to a quarter, or by 0.04 × 10²¹ V/m² where it is small.", "We haven't compared a gradient at Pt1, Pt2, Pt3, Pt4 and Pt5 with measurement, so the known error doesn't cover it."]}, "run_times": {"this_property": ["Our DFT code, r²SCAN single point with electric field gradients (16 atoms, 768 k-points): 2.2 min on 4 vCPUs (Intel Xeon).", "Our DFT code, r²SCAN single point with electric field gradients on a coarser k-mesh as a check (16 atoms, 392 k-points): 1.9 min on 4 vCPUs (Intel Xeon).", "Our DFT code, r²SCAN single point (16 atoms, 864 k-points): 52 s on 16 vCPUs (Intel Xeon).", "Together these used 30 vCPU-minutes."]}}